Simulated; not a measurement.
{"formula": "Cs2ZrO3", "space_group": "Cmcm", "property": "Seebeck coefficient against doping and temperature", "of": {"carriers": "holes"}, "method": {"name": "Boltzmann equation at a constant relaxation time, on HSE06's bands with spin–orbit coupling, as our own script fitted them to its levels and r²SCAN's", "program": "The DFT code and BoltzTraP2 26.3.1", "known_error": "In our only tests with gaps over 1 eV in r²SCAN, on three oxides and TiCoSb, whose gaps reach 2.2 eV, it fell short of all 14 measured coefficients, typically by a third."}, "notes": ["BoltzTraP2 interpolated the bands from 180 k-points that symmetry leaves distinct, and misses further points near the edges by about 2 meV.", "Each mass is that of one parabolic band with as many holes and the same conductivity or Seebeck coefficient.", "The values without an axis are for grains of all orientations side by side.", "While one sign of carrier conducts, the coefficient depends on how the relaxation time changes with energy, and not on its length. The second set of values has scattering in proportion to the density of states, which in doped crystals missed measurements by more, nearly always falling short, and sometimes had the wrong sign.", "Doping only moves the Fermi level in the static crystal's bands, which is crude at 10²¹ per cm³. Phonon drag and polarons are left out, and whether the crystal can be so doped or so heated isn't calculated.", "The remaining notes are on the crystal's structure and ground state.", "The gap in r²SCAN is typically 20 to 30% too narrow, by our tests."], "caution": "Some of these results are doubtful; see the notes after them.", "structure": {"cell": {"a": 11.35, "b": 7.73, "c": 5.954}, "sites": [["Cs", "8g", 0.1632, 0.1459, 0.25], ["Zr", "4c", 0, 0.5833, 0.25], ["O", "4c", 0, 0.8313, 0.25], ["O", "8e", 0.3824, 0, 0]], "relaxed_in": "r²SCAN", "starting_structure": "a calculated one from the Materials Project"}, "values": {"net_doping_per_cm3": [1e+18, 1e+19, 1e+20, 1e+21], "seebeck_coefficient_microvolt_per_K": {"300 K": [744, 546, 351, 174], "600 K": [836, 638, 440, 246], "900 K": [871, 673, 474, 277]}, "seebeck_coefficient_with_scattering_by_density_of_states_microvolt_per_K": {"300 K": [629, 431, 238, 88], "600 K": [773, 575, 378, 198], "900 K": [837, 638, 441, 249]}, "seebeck_coefficient_by_axis_microvolt_per_K": {"a": {"300 K": [753, 555, 357, 164], "600 K": [812, 614, 415, 217], "900 K": [847, 649, 451, 253]}, "b": {"300 K": [732, 534, 338, 154], "600 K": [813, 615, 417, 222], "900 K": [858, 660, 461, 265]}, "c": {"300 K": [749, 551, 357, 186], "600 K": [850, 651, 454, 259], "900 K": [879, 681, 482, 284]}}, "conductivity_over_relaxation_time_1e18_per_ohm_m_s": {"300 K": [0.0061, 0.061, 0.59, 4.9], "600 K": [0.004, 0.04, 0.4, 3.7], "900 K": [0.0033, 0.033, 0.33, 3.2]}, "conductivity_over_relaxation_time_by_axis_1e18_per_ohm_m_s": {"a": {"300 K": [0.002, 0.02, 0.2, 1.8], "600 K": [0.0012, 0.012, 0.12, 1.1], "900 K": [0.0009, 0.009, 0.09, 0.85]}, "b": {"300 K": [0.0057, 0.057, 0.55, 4.5], "600 K": [0.0032, 0.032, 0.31, 2.9], "900 K": [0.0024, 0.024, 0.24, 2.3]}, "c": {"300 K": [0.01, 0.1, 1.0, 8.5], "600 K": [0.0076, 0.075, 0.75, 7.2], "900 K": [0.0066, 0.066, 0.66, 6.4]}}, "fermi_level_below_the_valence_band_top_eV": {"300 K": [-0.15, -0.1, -0.03, 0.03], "600 K": [-0.38, -0.26, -0.14, -0.02], "900 K": [-0.63, -0.45, -0.27, -0.08]}, "conductivity_mass_in_electron_masses": {"300 K": [4.6, 4.7, 4.8, 5.7], "600 K": [7.1, 7.1, 7.1, 7.6], "900 K": [8.6, 8.6, 8.6, 8.9]}, "seebeck_mass_in_electron_masses": {"300 K": [7.0, 7.0, 7.1, 7.6], "600 K": [7.1, 7.1, 7.1, 7.1], "900 K": [6.2, 6.2, 6.2, 6.1]}, "highest_power_factor_over_relaxation_time_1e10_W_per_m_K2_s": {"300 K": 15, "600 K": 23, "900 K": 24}, "doping_at_that_power_factor_per_cm3": {"300 K": 1e+21, "600 K": 1e+21, "900 K": 1e+21}, "seebeck_coefficient_at_that_power_factor_microvolt_per_K": {"300 K": 174, "600 K": 246, "900 K": 277}, "gap_of_these_bands_eV": 5.39}, "ground_state": {"method": "r²SCAN", "program": "dft", "energy_above_hull_meV_per_atom": 0, "magnetic_order": "none"}, "notes_on_the_results": {"notes": ["The bands are r²SCAN's, corrected by a fit to HSE06's own levels at 38 k-points. Near the edges the fit misses a point that is left out of it by about 5 meV, on average.", "The bands have a gap of 5.39 eV, against a gap of 4.43 eV in r²SCAN with spin–orbit coupling.", "Within 0.3 eV of their top, the valence bands have maxima at the zone-boundary point k = (1, 0, 0) (one valley), at a point near k = (0, 0.07, 0.4) (2 valleys, 0.05 eV lower), at a point near k = (1, 0, 0.1) (2 valleys, 0.09 eV lower), at a point near k = (0.02, 0.25, 0) (2 valleys, 0.13 eV lower) and further off at other points. Here k is in the reciprocal axes of the conventional cell. Valleys with a barrier of under 15 meV between them count as one.", "The highest power factor is sought among the dopings of 10¹⁷ to 10²¹ per cm³ that give the coefficient the carriers' own sign, and leave the Fermi level within 0.5 eV of the gap. At 300, 600 and 900 K it is still rising at one of those limits."]}, "run_times": {"this_property": ["r²SCAN+SOC single point with band energies, 6 runs (12 atoms, 36 k-points): from 6 s (bands at 8 k-points) to 31 s (bands at 134 k-points) on 16 vCPUs (AMD EPYC), summing to 89 s.", "Gaussian-process model of a hybrid's correction to the bands, 3 runs: 1 to 2 s each on 4 vCPUs (AMD EPYC), summing to 5 s.", "HSE06+SOC single point with band energies, 2 runs (12 atoms, 3×3×3 k-mesh, light settings): 73 s (bands at 12 k-points) and 2.0 min (bands at 18 k-points) on 16 vCPUs (AMD EPYC).", "BoltzTraP2, band interpolation and Boltzmann transport (12 atoms, 15 bands, 180 irreducible k-points): 4 s on 4 vCPUs (AMD EPYC).", "BoltzTraP2, band interpolation and search for valleys (12 atoms, 15 bands, 180 irreducible k-points): 2 s on 4 vCPUs (AMD EPYC).", "Together these used 76 vCPU-minutes."]}}